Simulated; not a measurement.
{"formula": "MgSb2O4", "space_group": "P4_2/mbc", "property": "point defect", "of": {"defect": "interstitial H"}, "method": {"name": "DD-RSH-CAM supercell at one k-point, with the atoms held where r²SCAN left them after a search in PBEsol, and corrected for its size", "program": "VASP 6.6.1, with our DFT code for the band gap and the permittivities, and pydefect 0.10.1 for the correction", "known_error": "Hydrogen's levels were 0.13 eV from measured ones on average in eight semiconductors, though in wide gaps it came out deep where a shallow state is also seen."}, "notes": ["Charges from +1 to −1 were calculated, in a supercell of 56 atoms whose images lie 10.4 Å apart. There, at one mean-value k-point, away from Γ, VASP relaxed 13 defect structures with PBEsol, and then, with r²SCAN, the best at each charge that the defect held. A relaxation stops, often at its first step in the second functional, once it is predicted to gain under 4 meV more in the first or 8 meV in the second, and that gain is counted. One that runs out of steps may have up to 50 meV left. The size correction (after Kumagai and Oba) uses a static permittivity of 8.3 to 10.5 by axis.", "VASP then ran DD-RSH-CAM on four of the defect's structures and on the perfect cell, with the atoms held. Those are the states that were stable in r²SCAN or might become so, and the hybrid hasn't tested any other charge. The valence-band top is the perfect cell's highest level, moved by r²SCAN's step from its k-point to the true top, and the gap of 4.3 eV is DD-RSH-CAM's by our DFT code. These values leave out spin–orbit coupling, which narrows the ground state's gap by 0.02 eV. DD-RSH-CAM's share of exact exchange falls from 100% at short range to 24% at long range, which is the inverse of the crystal's electronic permittivity, and is half way between at 0.4 Å.", "Only its likeliest places were calculated, so a lower one may have been missed. Only the nearest neighbours are listed, so longer bonds may be left out.", "In our tests on nine oxides of Zn, Cd or main-group metals, DD-RSH-CAM's gap was always wider than the measured one, by 0.7 eV on average. So this gap may be too wide, and levels may lie nearer one edge or both than is given.", "The remaining notes are on the crystal's structure and ground state.", "The gap in r²SCAN is typically 20 to 30% too narrow, by our tests."], "caution": "Some of these results are doubtful; see the notes after them.", "values": {"host_band_gap_eV": 4.26, "stable_charges": [1, -1], "transition_levels": [{"charges": "+1/-1", "above_valence_band_eV": 3.6, "below_conduction_band_eV": 0.67}]}, "structure": {"cell": {"a": 8.506, "c": 5.957}, "sites": [["Mg", "4d", 0, 0.5, 0.25], ["Sb", "8h", 0.1651, 0.1751, 0], ["O", "8g", 0.1773, 0.6773, 0.25], ["O", "8h", 0.1341, 0.4002, 0]], "relaxed_in": "r²SCAN", "starting_structure": "a calculated one from the Materials Project"}, "ground_state": {"method": "r²SCAN", "program": "our DFT code", "energy_above_hull_meV_per_atom": 0, "magnetic_order": "none"}, "notes_on_the_results": {"notes": ["As the Fermi level rises through the gap, the defect's charge goes from +1 to −1. (+1/−1) lies 3.60 eV above the valence-band top and 0.67 eV below the conduction-band bottom. It takes more than one electron at once (negative U), and there the charge 0 lies 0.33 eV higher.", "Counting from the valence-band top, the study from r²SCAN's energies, in HSE06's gap of 3.4 eV, has (+1/−1) at 2.69 eV. That puts (+1/−1) 0.73 eV below HSE06's conduction-band bottom.", "At a charge of +1, it has 1 O at 0.98 Å. At a charge of −1, it has 2 Sb at 2.08 to 2.34 Å.", "At a charge of −1, DD-RSH-CAM leaves a force of 0.9 eV/Å, net of any in the perfect cell, on an atom, so that state might gain up to some tenths of an eV by relaxing."]}, "run_times": {"this_property": ["Our DFT code, r²SCAN DFPT permittivity and Born charges with their ground state (28 atoms, 54 k-points, further k-points of its own for the field's response): 85 s on 4 vCPUs (Intel Xeon 6975P-C).", "Our DFT code, RPA@r²SCAN dielectric matrix at one q-point with its ground state (28 atoms, 2 k-points, 1,798 empty bands, 150 eV screening cutoff): 65 s on 16 vCPUs (AMD EPYC).", "Our DFT code, DD-RSH-CAM single point (28 atoms, 36 k-points): 2.4 min on 16 vCPUs (AMD EPYC).", "Our DFT code, r²SCAN single point (28 atoms, 24 k-points): 15 s on 4 vCPUs (Intel Xeon Platinum 8175M).", "Our DFT code, HSE06 single point (28 atoms, 36 k-points): 1.9 min on 16 vCPUs (AMD EPYC).", "Our DFT code, r²SCAN single point with band energies (28 atoms, 54 k-points, bands at 4 k-points): 14 s on 4 vCPUs (Intel Xeon 6975P-C).", "Our DFT code, r²SCAN DFPT Γ-point phonons, permittivity and Born charges with their ground state (28 atoms, 54 k-points, further k-points of its own for the field's response): 5.7 min on 4 vCPUs (AMD EPYC 9R45).", "pydefect, finite-size charge corrections, 19 runs: 2 to 3 s each on 4 vCPUs, summing to 40 s.", "Its runs, timed or not, include those on the perfect crystal, and the semilocal search for the defect's structures."]}}